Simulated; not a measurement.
{"formula": "BiInSe2", "space_group": "R3m", "property": "phonon spectrum", "method": {"name": "harmonic phonons by finite displacements in r²SCAN+rVV10", "program": "The DFT code for the forces and phonopy 4.13 for the dynamical matrices, with our own scripts for the force constants, their interpolation and the sums", "known_error": "In our tests of r²SCAN on insulators without moments, the highest optical frequency at Γ, without any longitudinal shift, was typically 1.3% from the measured one (91 crystals) and the entropy at 298 K 1.2% (62), with nine in ten within about 6 and 4%, but one soft polar mode was 30% too low. Those tests had phonopy's usual interpolation, and not this one, which hasn't been tested against measurement. It's least sure for the softest sound waves, which it can make too stiff or too soft, and so for the displacements, above all in layers, chains or molecules."}, "notes": ["The force constants are from frozen waves at 4 distinct wavevectors, on a superlattice that is at least 8 Å across.", "The LO–TO splitting is from Born charges and ε∞ found by perturbation theory with r²SCAN.", "The optical frequencies at Γ are without the shift of the longitudinal modes.", "On a superlattice under 10 Å across the displacements may be off by 5% or more, since it has few of the long waves on which they rest.", "The sums over the modes are given whether or not the crystal survives to each temperature, and leave out anharmonicity and thermal expansion.", "An instability between the calculated wavevectors could be missed, as could a weak one to a uniform strain.", "The Debye temperature is that of a Debye spectrum with the same mean frequency, and can lie far from the usual one, which rests on the sound waves.", "Wavevectors q are in the reciprocal axes of the conventional cell.", "The vibrations are calculated without spin–orbit coupling, which can shift them with such heavy atoms.", "The remaining notes are on the crystal's structure and ground state.", "The ground state's two gaps alone don't show whether spin–orbit coupling has inverted the bands.", "Without spin–orbit coupling, the gap in r²SCAN+rVV10 of a compound of Pb, Bi or Po can be far wider than the real one, as it is in PbTe and Bi₂Te₃.", "With spin–orbit coupling a gap in r²SCAN+rVV10 is usually too narrow, unless the bands are inverted, so it needn't be nearer the real one than the gap without."], "values": {"has_imaginary_modes": false, "highest_frequency_cm-1": 169, "optical_frequencies_at_gamma_cm-1": [49, 49, 71, 77, 77, 126, 126, 129, 155], "highest_longitudinal_frequency_at_gamma_cm-1": 165, "frequencies_at_zone_boundary_cm-1": {"q = (0, 0, 3/2)": [19, 19, 44, 47, 47, 77, 77, 87, 126, 126, 147, 169], "q = (0, 1/2, 1)": [39, 40, 52, 56, 61, 76, 83, 108, 122, 126, 133, 148], "q = (1/2, 0, 1/2)": [40, 44, 52, 54, 59, 87, 89, 95, 115, 122, 141, 144]}, "dispersion_cm-1": {"(ζ, 0, 0)": {"ζ = 0": [0, 0, 0, 49, 49, 71, 77, 124, 126, 129, 151, 155], "ζ = 3/8*": [40, 44, 50, 56, 62, 88, 90, 105, 115, 118, 136, 147], "ζ = 3/4*": [33, 43, 47, 55, 68, 76, 96, 111, 114, 121, 131, 153], "ζ = 9/8*": [31, 31, 41, 47, 56, 75, 83, 109, 121, 123, 141, 161], "ζ = 3/2": [39, 40, 52, 56, 61, 76, 83, 108, 122, 126, 133, 148]}, "(ζ, ζ, 0)": {"ζ = 0": [0, 0, 0, 49, 49, 71, 77, 124, 126, 129, 151, 155], "ζ = 1/6*": [36, 46, 50, 56, 65, 79, 100, 108, 113, 120, 133, 148], "ζ = 1/4*": [43, 48, 56, 58, 61, 86, 104, 108, 114, 117, 127, 138], "ζ = 1/3*": [43, 48, 53, 63, 66, 85, 111, 114, 115, 117, 119, 131], "ζ = 1/2": [39, 40, 52, 56, 61, 76, 83, 108, 122, 126, 133, 148]}, "(0, 0, ζ)": {"ζ = 0": [0, 0, 0, 49, 49, 77, 77, 99, 126, 126, 145, 165], "ζ = 3/8*": [8, 8, 15, 49, 49, 77, 77, 98, 126, 126, 145, 165], "ζ = 3/4*": [14, 14, 29, 48, 48, 77, 77, 94, 126, 126, 146, 167], "ζ = 9/8*": [17, 17, 40, 47, 47, 77, 77, 89, 126, 126, 147, 168], "ζ = 3/2": [19, 19, 44, 47, 47, 77, 77, 87, 126, 126, 147, 169]}}, "density_of_states": {"bin_width_cm-1": 10, "percent_of_modes": [0, 0, 1, 6, 14, 13, 8, 3, 8, 5, 6, 14, 9, 7, 5, 2, 0]}, "mean_frequency_cm-1": 87, "mean_frequency_by_element_cm-1": {"Bi": 71, "In": 59, "Se": 110}, "debye_temperature_of_the_mean_frequency_K": 168, "widest_gap_cm-1": 0, "zero_point_energy_meV_per_atom": 16.3, "vibrational_free_energy_meV_per_atom": {"50 K": 14, "100 K": 5, "200 K": -28, "298 K": -74, "600 K": -258, "1000 K": -562}, "vibrational_entropy_J_per_K_mol_atoms": {"50 K": 10.5, "100 K": 23.5, "200 K": 39.5, "298 K": 49.2, "600 K": 66.5, "1000 K": 79.2}, "isochoric_heat_capacity_J_per_K_mol_atoms": {"50 K": 15.2, "100 K": 21.6, "200 K": 24.0, "298 K": 24.5, "600 K": 24.8, "1000 K": 24.9}, "isochoric_specific_heat_at_298_K_J_per_g_K": 0.204, "mean_on_site_force_constant_N_per_m": {"Bi": 76, "In": 26, "Se": 60}, "rms_displacement_along_one_axis_at_298_K_Å": {"Bi": 0.113, "In": 0.155, "Se": 0.112}, "rms_displacement_along_one_axis_at_0_K_Å": {"Bi": 0.038, "In": 0.053, "Se": 0.047}, "rms_displacement_by_axis_at_298_K_Å": {"Bi": {"c": 0.126, "perpendicular to c": 0.106}, "In": {"c": 0.154, "perpendicular to c": 0.156}, "Se": {"c": 0.121, "perpendicular to c": 0.108}}}, "structure": {"cell": {"a": 4.157, "c": 23.44}, "sites": [["Bi", "3a", 0, 0, 0], ["In", "3a", 0, 0, 0.1759], ["Se", "3a", 0, 0, 0.4023], ["Se", "3a", 0, 0, 0.5879]], "relaxed_in": "r²SCAN+rVV10", "starting_structure": "a calculated one from the Alexandria database"}, "ground_state": {"method": "r²SCAN+rVV10", "program": "dft", "energy_above_hull_meV_per_atom": 115, "magnetic_order": "none"}, "notes_on_the_results": {"notes": ["For the interpolation, each force constant, apart from the dipoles' part, which is summed by Ewald's method, is shared among its pair's periodic images, with weights that fall as the seventh power of their distance, and the shares are then adjusted to meet Born and Huang's conditions of rotational invariance and zero stress. That leaves the modes at the superlattice's own wavevectors as they were calculated.", "The zone's boundary is listed only where a wave doubles the cell. The softest mode there has 52% of its kinetic energy on Bi, 28% on Se and 20% on In, and moves the atoms mostly perpendicular to c. Bi moves furthest.", "The spectrum has no gap wider than 6 cm⁻¹.", "The dispersion's lines are in the reciprocal axes of the conventional cell, and run from Γ up to the wave that doubles the primitive cell. A point with * is interpolated, which is least sure for the lowest branches, and can make a real mode imaginary, or an imaginary one real. At ζ = 0 the longitudinal modes have their shift for that direction. On a superlattice under 10 Å across, a low mode with * can be off by half or more, as one was in our test of HfVGe.", "The remaining notes are on the crystal's structure and ground state.", "Another structure of this formula, one built by analogy with a form of TlBiSe₂, in space group R-3m, lies 26 meV per atom below the crystal."]}, "run_times": {"this_property": ["r²SCAN+rVV10 single point (4 atoms, 512 k-points): 15 s on 4 vCPUs (AMD EPYC).", "r²SCAN+rVV10 single point, 28 runs: from 10 s (4 atoms, 512 k-points) to 22 s (8 atoms, 256 k-points) on 16 vCPUs (AMD EPYC), summing to 8.0 min.", "r²SCAN DFPT permittivity and Born charges with their ground state (4 atoms, 392 k-points, further k-points of its own for the field's response): 32 s on 16 vCPUs (AMD EPYC).", "phonopy, phonon spectrum and thermal properties from given force constants (4 atoms): 2 s on 4 vCPUs (AMD EPYC).", "phonopy, phonon spectrum and thermal properties from given force constants (4 atoms): 3 s on 1 vCPU (Intel Xeon).", "phonopy, phonon density of states from given force constants (4 atoms): 1 s on 1 vCPU (Intel Xeon).", "phonopy, phonon dispersion from given force constants (4 atoms): 1 s on 1 vCPU (Intel Xeon).", "Together these used 2.3 vCPU-hours."]}}